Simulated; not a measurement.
{"formula": "Li4BaCu3F12", "space_group": "Im-3", "property": "magnetic ground state among collinear orders", "method": {"name": "r²SCAN+U (U = 3 eV on Cu)", "program": "dft", "known_error": "It can choose the wrong order, or give one to a crystal that really has none, and on three antiferromagnets of divalent Cu in our tests, r²SCAN with a U made the strongest coupling 1.3 to 1.9 times the measured one. Its competing phases and elements may have used any of our builds. Put on one zero, their energies agreed within 0.13 meV per atom in nine of ten, but about one magnetic run in fifty ended in another state."}, "notes": ["The moments are spins alone, and a site's is that within a sphere whose radius is about 0.4 of its atom's shortest bond.", "In our tests on five chlorides and bromides, the gap in r²SCAN with a U was up to 1.5 eV too narrow. We have tested no fluoride, whose gap may be several eV too narrow."], "caution": "Some of these results are doubtful; see the notes after them.", "structure": {"cell": {"a": 7.529}, "sites": [["Li", "8c", 0.25, 0.25, 0.25], ["Ba", "2a", 0, 0, 0], ["Cu", "6b", 0, 0.5, 0.5], ["F", "24g", 0, 0.1752, 0.3168]], "relaxed_in": "r²SCAN+U (U = 3 eV on Cu)", "starting_structure": "a calculated one from the Alexandria database"}, "values": {"magnetic_order": "ferromagnetic", "kind_of_order_is_decided_in_this_method": false, "net_moment_μB_per_formula_unit": 3.0, "magnetisation_T": 0.16, "site_moments_μB": {"Cu": 0.79, "F": 0.05}, "list_of_orders": [{"order": "parallel spins", "energy_meV_per_magnetic_atom": 0}, {"order": "spins opposed in all of the Cu–Cu pairs at 3.76 Å", "energy_meV_per_magnetic_atom": 0.0}, {"order": "spins opposed in 1/3 of the Cu–Cu pairs at 3.76 Å", "energy_meV_per_magnetic_atom": 0.3}, {"order": "spins opposed in 2/3 of the Cu–Cu pairs at 3.76 Å", "energy_meV_per_magnetic_atom": 0.3}]}, "ground_state": {"method": "r²SCAN+U", "program": "dft", "energy_above_hull_meV_per_atom": 0}, "notes_on_the_results": {"notes": ["By their coarse meshes of k-points, the list's energies can be several meV off.", "The lowest orders that were compared lie within 1 meV per magnetic atom of each other, so in this method the crystal would order only below about 10 K, if at all, unless other pairs of spins couple more strongly.", "The magnetic order is undecided, since the lowest states are too close to rank with confidence. One of them has opposed spins and no net moment, and the values are for another.", "This is the lowest state found from five collinear starts. The list's distances and energies, per Cu, are from rougher runs with fewer k-points, on the structure relaxed from parallel spins. With the full k-points, and relaxed only where that promised a gain, the best other state lies within 0.1 meV per Cu of it. The list leaves out the state without moments, which lies at +1038.", "The electrons with a U may settle in several states, and this is the lowest that a search found in this cell."]}}